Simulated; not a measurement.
{"series": "Guests put into the same voids of amorphous Ru₇₂B₂₈, in which only the guest changes", "guest": "Rh", "host": "amorphous Ru₇₂B₂₈", "what": "One extra Rh atom, put in turn into each cell's roomiest void and the roomiest that lies 4.5 Å or more from that, and the lowest way that was found out of the place in which it comes to rest. That can be the site of a host atom, which it has pushed away. These are single hops, often uphill or with neighbours moving too, and not a path across the film.", "method": "Plane-wave PAW DFT in our DFT code, in neutral cells at the host's own lattice, with a Gaussian smearing of 0.1 eV and no vibrational terms. r²SCAN relaxed the atoms to about 0.025 eV/Å, and ran climbing-image elastic bands to 0.06, at the one k-point (¼, ¼, ¼) and without the program's default test that a top has only one unstable direction. Its energies are single points with a search for lower electronic states, on a shifted 2×2×2 mesh, with a smooth cutoff centred on 510 eV, and are extrapolated to no smearing. PBEsol and RPBE have the same structures, scaled to the host's volume in that functional, with no relaxation or search of their own, so a very low barrier can come out negative. They start from r²SCAN's state, or for a foreign guest from V to Ni afresh, with a moment on it.", "search": "The learned potential PET-MAD-S 1.6 let the guest fall, up to six times, to any lower state that it found within 2 Å or behind a barrier under 0.3 eV. It then pulled it in up to 16 directions until it rested in a well 2 Å or more away, and relaxed up to six of those paths. r²SCAN ran up to four of the lowest. From r²SCAN's start, another learned potential then made bands to up to 32 points around the guest, and r²SCAN ran up to three of the lowest. Where r²SCAN met a lower start, both searches proposed again from there, for up to six rounds in all. r²SCAN's lowest band from the last start that moves the guest 1.8 Å or more is given, with any that ends in a well preferred.", "definitions": "The solution energy is the cell's with the guest, less the host's and that of an atom of the guest's element. Where the host relaxed to a lower state once the guest was taken out, that state is the reference (host_settled_by_eV). The barrier is the path's top over its start, and the top over the element is the sum of those two. Any settling of the glass along the path counts in its top and end. Where the guest's resting place includes the chief moves of a still lower state, which the same cell reached once a guest was taken out in another run, that one is the reference (host_settled_in_another_run_by_eV). An element's reference is its crystal, relaxed in each functional: face-centred cubic Rh. A rate is (kT/h) exp(−barrier/kT), with that prefactor assumed, for a guest that is already at the start. It ignores the hop back, and so is no rate of diffusion. Neighbours lie within 0.45 Å of the sum of the two covalent radii. Charges and volumes are Bader's, and are null where the program warned of unstable basins at or beside the guest, and for Be, whose charges proved erratic. Moments are Hirshfeld's, and in a host that is otherwise no magnet a small one on the cell alone may be an artefact. atoms_near lists those within 3.6 Å of the guest, by their x, y and z from it in Å. band is at the one k-point, and gives each image's distance of the guest from its start in Å, and its energy in eV. Of the other bands, an unfinished one was usually stopped as too high, so its top is no saddle, and one to no well ends under 0.05 eV below its top. band's_warnings are the program's own codes. estimated_change_at_a_relaxed_volume_eV comes from the pressures and the bulk modulus, and isn't included in any value.", "lab_check": "This missed its check. In 16 scored cases in Pd–Cu–Si and Fe–Ni–B glasses, the main method's mean barrier was on average 58% from the measured activation energy of diffusion (as tabulated by Faupel et al., Rev. Mod. Phys., 2003), and too low in all, where our mark was 25%. So these single hops' barriers and rates shouldn't be taken for those of long-range diffusion. Changes between guests in one glass were off by a mean of 0.84 eV, or 95% of their measured size, and 29 of the 45 over 0.3 eV had the right sign. No solution energy was checked.", "known_errors": "Sites differ, so in nitrides and carbides a case's mean solution energy has a standard error of about 0.24 eV (34% of its typical size), and its mean barrier one of 0.23 eV (18%). In other hosts those are 0.16 eV (26%) and 0.18 eV (16%). A missed path leaves a barrier too high, and a missed site leaves a solution energy too high and usually its barrier too low. A settling of the glass that no run exposed counts as binding, and leaves a solution energy too low. The later rounds of the search lowered the first round's top by over 0.1 eV in 161 of 791 voids. In 5% of hops the motion across the top is chiefly the host's, so the barrier of the guest's own step may differ. In 15 cases, a search twice as hard from another seed moved 90 solution energies by a mean of 0.24 eV (31% of their mean size): 22 down and 14 up by over 0.1 eV, and at worst by 2.0. It moved 88 barriers by a mean of 0.29 eV (22% of their mean size): 22 down and 24 up by over 0.1 eV, and at worst by 2.5. It moved those 15 cases' mean barriers by a mean of 0.16 eV (12% of their mean size). Going from the one k-point to the mesh moved 1309 barriers of voids and vacancies by a mean of 0.05 eV (5% of their mean size), and a 3×3×3 mesh then moved 16 voids' barriers by a mean of 0.02 eV (1% of their mean size). VASP's r²SCAN, on the same structures, differed from 23 barriers by a mean of 0.005 eV (0.5% of their mean size). The test of a top's order left 13 voids' barriers unchanged, 12 of them in metallic glasses. Three more, in trial cells of nitrides, gave no comparison, as the repeat found a lower start. No larger cell was tried.", "the_host": {"cells": "3 periodic cells with no surface, chosen from four or five for a low energy and no strong Bragg peak, though so small a cell can be partly ordered or demixed. Learned potentials quenched them from the melt (NEP89, under 1 GPa, at about 10, 40 and 600 K/ps). The learned PET-MAD-S 1.6 annealed each briefly and kept whichever of 270 or more local disturbances, swaps of unlike atoms among them, lowered it, and r²SCAN relaxed it to about zero stress. Such a glass can still settle further, and a deposited film can be more porous, less pure or crystalline.", "atoms_in_a_cell": {"B": 30, "Ru": 78}, "in_r²SCAN_without_spin": {"density_g_cm3": 10.73, "one_cell's_rough_bulk_modulus_GPa": 310, "states_at_the_Fermi_level_per_eV_and_atom": 0.76, "mean_Bader_charges_e": {"B": -0.12, "Ru": 0.05}}}, "over_the_voids": {"solution_energy_eV": {"count": 6, "mean": {"r²SCAN": 0.82, "PBEsol": 0.78, "RPBE": 0.78}, "r²SCAN's_range": [0.27, 1.49], "r²SCAN's_standard_error": 0.2, "methods'_agreement_beyond_0.05_eV": {"on_each_member's_sign": {"agree": 6, "disagree": 0}, "on_each_pair's_order": {"agree": 14, "disagree": 0, "too_close_to_tell": 1}}}, "barrier_eV": {"count": 6, "mean": {"r²SCAN": 1.51, "PBEsol": 1.6, "RPBE": 1.43}, "r²SCAN's_range": [0.94, 2.12], "r²SCAN's_standard_error": 0.19, "methods'_agreement_beyond_0.05_eV": {"on_each_member's_sign": {"agree": 6, "disagree": 0}, "on_each_pair's_order": {"agree": 15, "disagree": 0}}}, "top_over_the_element_eV": {"count": 6, "mean": {"r²SCAN": 2.33, "PBEsol": 2.39, "RPBE": 2.2}, "r²SCAN's_range": [3.61], "r²SCAN's_standard_error": 0.37, "methods'_agreement_beyond_0.05_eV": {"on_each_member's_sign": {"agree": 6, "disagree": 0}, "on_each_pair's_order": {"agree": 14, "disagree": 1}}}}, "voids": [{"cell": 1, "barrier_eV": {"PBEsol": 1.94, "RPBE": 1.83}, "end_over_start_eV": {"PBEsol": 1.18, "RPBE": 1.07}, "log10_of_the_hop's_rate_per_s": {"100 °C": {"r²SCAN": -12.3, "PBEsol": -13.3, "RPBE": -11.9, "spread": 1.4}, "400 °C": {"r²SCAN": -0.8, "PBEsol": -1.4, "RPBE": -0.6, "spread": 0.8}}, "in_r²SCAN": {"start's_distance_from_the_void_Å": 1.7, "at_the_start": {"neighbours": {"B": {"count": 3, "shortest_Å": 2.04, "mean_Å": 2.26}, "Ru": {"count": 9, "shortest_Å": 2.55, "mean_Å": 2.75}}, "charge_e": -0.23, "volume_Å³": 14.2, "moment_μB": 0.0}, "host_atoms_displaced_over_1_Å_at_the_start": {"B": 3, "Ru": 4}, "rise_in_the_cell's_pressure_on_insertion_GPa": 3.36, "estimated_change_at_a_relaxed_volume_eV": {"solution_energy": -0.14, "barrier": -0.1}, "at_the_top": {"neighbours": {"B": {"count": 2, "shortest_Å": 2.1, "mean_Å": 2.39}, "Ru": {"count": 10, "shortest_Å": 2.43, "mean_Å": 2.76}}, "charge_e": -0.16, "volume_Å³": 13.9, "moment_μB": 0.0}, "moving_most_across_the_top": "the guest", "at_the_end": {"neighbours": {"B": {"count": 3, "shortest_Å": 2.05, "mean_Å": 2.28}, "Ru": {"count": 10, "shortest_Å": 2.66, "mean_Å": 2.73}}, "charge_e": -0.16, "volume_Å³": 13.4, "moment_μB": 0.0}, "jump_Å": 2.99, "neighbours_left_behind": 6, "other_atoms_that_moved_over_1_Å": ["B 2.7", "Ru 2.5", "B 2.4", "Ru 2.1", "Ru 1.8", "B 1.5", "B 1.3", "Ru 1.2", "Ru 1.1"], "band": [[0.0, 0.0], [0.3, 0.39], [0.7, 0.65], [1.0, 0.76], [1.1, 0.55], [1.4, 0.85], [1.8, 1.34], [2.4, 1.81], [2.8, 1.31], [2.9, 1.3], [3.0, 0.91]], "other_bands'_tops_eV": ["2.50 (unfinished)", "3.00 (unfinished)"], "moved_with_spin": false, "rise_in_the_cell's_pressure_from_start_to_top_GPa": 1.02}}, {"cell": 1, "solution_energy_eV": {"r²SCAN": 0.95, "PBEsol": 0.9, "RPBE": 0.98}, "barrier_eV": {"r²SCAN": 1.61, "RPBE": 1.5}, "top_over_the_element_eV": {"r²SCAN": 2.56, "PBEsol": 2.76, "RPBE": 2.48}, "end_over_start_eV": {"r²SCAN": 0.72, "PBEsol": 0.84, "RPBE": 0.71}, "log10_of_the_hop's_rate_per_s": {"100 °C": {"r²SCAN": -8.8, "PBEsol": -12.3, "RPBE": -7.4, "spread": 4.9}, "400 °C": {"r²SCAN": 1.1, "PBEsol": -0.8, "RPBE": 1.9, "spread": 2.7}}, "in_r²SCAN": {"start's_distance_from_the_void_Å": 1.0, "at_the_start": {"neighbours": {"B": {"count": 3, "shortest_Å": 2.13, "mean_Å": 2.3}, "Ru": {"count": 10, "shortest_Å": 2.61, "mean_Å": 2.74}}, "charge_e": -0.22, "volume_Å³": 13.7, "moment_μB": 0.0}, "host_atoms_displaced_over_1_Å_at_the_start": {"B": 1, "Ru": 1}, "rise_in_the_cell's_pressure_on_insertion_GPa": 3.06, "estimated_change_at_a_relaxed_volume_eV": {"solution_energy": -0.11, "barrier": -0.19}, "at_the_top": {"neighbours": {"B": {"count": 2, "shortest_Å": 1.92, "mean_Å": 1.97}, "Ru": {"count": 9, "shortest_Å": 2.45, "mean_Å": 2.69}}, "charge_e": -0.54, "volume_Å³": 13.7, "moment_μB": 0.0}, "moving_most_across_the_top": "B, 1.9 Å from the guest", "at_the_end": {"neighbours": {"B": {"count": 2, "shortest_Å": 2.14, "mean_Å": 2.23}, "Ru": {"count": 9, "shortest_Å": 2.45, "mean_Å": 2.65}}, "charge_e": -0.24, "volume_Å³": 13.8, "moment_μB": 0.0}, "jump_Å": 2.28, "neighbours_left_behind": 7, "other_atoms_that_moved_over_1_Å": ["B 2.3"], "band": [[0.0, 0.0], [0.2, 0.12], [0.5, 0.8], [0.8, 1.67], [0.7, 1.1], [0.5, 0.95], [1.0, 1.05], [1.1, 0.87], [1.2, 1.36], [2.1, 1.33], [2.3, 0.8]], "other_bands'_tops_eV": ["1.75", "2.36", "2.18 (unfinished)", "2.37 (unfinished)", "2.47 (unfinished)"], "moved_with_spin": false, "rise_in_the_cell's_pressure_from_start_to_top_GPa": 1.9}}, {"cell": 2, "took_the_site_of_a_host_atom": "Ru", "solution_energy_eV": {"r²SCAN": 1.49, "PBEsol": 1.52, "RPBE": 1.39}, "barrier_eV": {"r²SCAN": 2.12, "PBEsol": 2.16, "RPBE": 2.04}, "top_over_the_element_eV": {"r²SCAN": 3.61, "PBEsol": 3.68, "RPBE": 3.43}, "end_over_start_eV": {"r²SCAN": 1.9, "PBEsol": 1.9, "RPBE": 1.81}, "log10_of_the_hop's_rate_per_s": {"100 °C": {"r²SCAN": -15.8, "PBEsol": -16.3, "RPBE": -14.7, "spread": 1.6}, "400 °C": {"r²SCAN": -2.8, "PBEsol": -3.1, "RPBE": -2.2, "spread": 0.9}}, "in_r²SCAN": {"start's_distance_from_the_void_Å": 1.7, "at_the_start": {"neighbours": {"B": {"count": 4, "shortest_Å": 2.12, "mean_Å": 2.36}, "Ru": {"count": 10, "shortest_Å": 2.57, "mean_Å": 2.73}}, "charge_e": -0.17, "volume_Å³": 13.4, "moment_μB": 0.0}, "host_atoms_displaced_over_1_Å_at_the_start": {"B": 4, "Ru": 3}, "rise_in_the_cell's_pressure_on_insertion_GPa": 3.94, "estimated_change_at_a_relaxed_volume_eV": {"solution_energy": -0.19, "barrier": -0.09}, "at_the_top": {"neighbours": {"B": {"count": 2, "shortest_Å": 2.21, "mean_Å": 2.32}, "Ru": {"count": 10, "shortest_Å": 2.48, "mean_Å": 2.71}}, "charge_e": -0.16, "volume_Å³": 13.6, "moment_μB": 0.0}, "moving_most_across_the_top": "the guest", "at_the_end": {"neighbours": {"B": {"count": 2, "shortest_Å": 2.17, "mean_Å": 2.18}, "Ru": {"count": 10, "shortest_Å": 2.46, "mean_Å": 2.69}}, "charge_e": -0.23, "volume_Å³": 13.8, "moment_μB": 0.0}, "jump_Å": 2.36, "neighbours_left_behind": 7, "other_atoms_that_moved_over_1_Å": ["B 2.2"], "band": [[0.0, 0.0], [0.0, 0.07], [0.1, 0.17], [0.0, 0.21], [0.6, 0.86], [1.0, 1.07], [1.1, 1.13], [1.3, 1.7], [1.8, 1.97], [2.4, 1.72]], "other_bands'_tops_eV": ["2.26 (unfinished)", "2.61 (unfinished)", "2.70 (unfinished)", "2.90 (unfinished)"], "moved_with_spin": false, "rise_in_the_cell's_pressure_from_start_to_top_GPa": 0.79}}, {"cell": 2, "solution_energy_eV": {"r²SCAN": 0.28, "PBEsol": 0.45, "RPBE": 0.33}, "barrier_eV": {"r²SCAN": 1.45, "PBEsol": 1.46, "RPBE": 1.34}, "top_over_the_element_eV": {"r²SCAN": 1.73, "PBEsol": 1.91, "RPBE": 1.67}, "end_over_start_eV": {"r²SCAN": 0.57, "PBEsol": 0.46, "RPBE": 0.53}, "log10_of_the_hop's_rate_per_s": {"100 °C": {"r²SCAN": -6.6, "PBEsol": -6.9, "RPBE": -5.2, "spread": 1.7}, "400 °C": {"r²SCAN": 2.3, "PBEsol": 2.2, "RPBE": 3.1, "spread": 0.9}}, "in_r²SCAN": {"start's_distance_from_the_void_Å": 2.6, "at_the_start": {"neighbours": {"B": {"count": 3, "shortest_Å": 2.19, "mean_Å": 2.29}, "Ru": {"count": 11, "shortest_Å": 2.53, "mean_Å": 2.86}}, "charge_e": -0.12, "volume_Å³": 14.4, "moment_μB": 0.0}, "host_atoms_displaced_over_1_Å_at_the_start": {"B": 9, "Ru": 4}, "rise_in_the_cell's_pressure_on_insertion_GPa": 3.89, "estimated_change_at_a_relaxed_volume_eV": {"solution_energy": -0.18, "barrier": -0.08}, "at_the_top": {"neighbours": {"B": {"count": 3, "shortest_Å": 2.07, "mean_Å": 2.11}, "Ru": {"count": 9, "shortest_Å": 2.46, "mean_Å": 2.74}}, "charge_e": -0.23, "volume_Å³": 13.9, "moment_μB": 0.0}, "moving_most_across_the_top": "the guest", "at_the_end": {"neighbours": {"B": {"count": 3, "shortest_Å": 2.1, "mean_Å": 2.17}, "Ru": {"count": 9, "shortest_Å": 2.49, "mean_Å": 2.77}}, "charge_e": -0.17, "volume_Å³": 13.6, "moment_μB": 0.0}, "jump_Å": 2.17, "neighbours_left_behind": 7, "other_atoms_that_moved_over_1_Å": ["Ru 2.4", "Ru 2.2", "Ru 1.9", "Ru 1.6", "B 1.2", "Ru 1.1", "B 1.1"], "band": [[0.0, 0.0], [0.2, 0.25], [0.3, 0.59], [0.4, 0.31], [0.4, 0.58], [0.3, 0.36], [0.4, 0.56], [1.4, 1.48], [1.9, 1.15], [2.0, 0.83], [2.2, 0.6]], "other_bands'_tops_eV": ["1.58", "2.60 (unfinished)", "2.67 (unfinished)"], "moved_with_spin": false, "rise_in_the_cell's_pressure_from_start_to_top_GPa": 0.74}}, {"cell": 3, "doubts": ["Some of these results are doubtful; see the notes after them."], "solution_energy_eV": {"r²SCAN": 0.27, "PBEsol": 0.1, "RPBE": 0.2}, "barrier_eV": {"r²SCAN": 0.94, "PBEsol": 0.99, "RPBE": 0.81}, "top_over_the_element_eV": {"PBEsol": 1.1, "RPBE": 1.01}, "end_over_start_eV": {"r²SCAN": 0.81, "PBEsol": 0.89, "RPBE": 0.72}, "log10_of_the_hop's_rate_per_s": {"100 °C": {"r²SCAN": 0.2, "PBEsol": -0.5, "RPBE": 1.9, "spread": 2.4}, "400 °C": {"r²SCAN": 6.1, "PBEsol": 5.7, "RPBE": 7.0, "spread": 1.3}}, "in_r²SCAN": {"start's_distance_from_the_void_Å": 0.3, "at_the_start": {"neighbours": {"B": {"count": 3, "shortest_Å": 2.1, "mean_Å": 2.15}, "Ru": {"count": 9, "shortest_Å": 2.42, "mean_Å": 2.67}}, "charge_e": -0.28, "volume_Å³": 13.1, "moment_μB": 0.0}, "host_atoms_displaced_over_1_Å_at_the_start": {"B": 1}, "rise_in_the_cell's_pressure_on_insertion_GPa": 2.73, "estimated_change_at_a_relaxed_volume_eV": {"solution_energy": -0.11, "barrier": -0.02}, "at_the_top": {"neighbours": {"B": {"count": 3, "shortest_Å": 1.99, "mean_Å": 2.2}, "Ru": {"count": 11, "shortest_Å": 2.49, "mean_Å": 2.83}}, "charge_e": -0.24, "volume_Å³": 14.0, "moment_μB": 0.0, "atoms_near": "B -0.70 -0.97 1.59; B 1.82 -0.77 -0.68; Ru 0.35 -0.37 -2.44; B -1.12 2.26 0.02; Ru 1.01 2.14 0.99; Ru -2.41 0.64 -0.87; Ru -1.63 1.16 1.86; Ru 1.47 -2.21 0.75; Ru 2.26 1.23 -1.32; Ru 0.68 -0.22 2.83; Ru -0.27 2.20 -1.91; Ru 2.81 0.19 1.15; Ru -1.92 -1.65 -1.77; Ru -2.42 -1.68 0.96; B -1.23 -3.24 0.17"}, "moving_most_across_the_top": "Ru, 4.5 Å from the guest", "at_the_end": {"neighbours": {"B": {"count": 3, "shortest_Å": 1.99, "mean_Å": 2.21}, "Ru": {"count": 11, "shortest_Å": 2.54, "mean_Å": 2.82}}, "charge_e": -0.22, "volume_Å³": 13.8, "moment_μB": 0.0}, "jump_Å": 1.9, "neighbours_left_behind": 5, "other_atoms_that_moved_over_1_Å": ["B 1.7", "Ru 1.1"], "band": [[0.0, 0.0], [0.2, 0.26], [0.5, 0.22], [0.7, 0.28], [1.1, 0.36], [1.6, 0.53], [1.8, 0.65], [1.9, 0.91], [1.9, 1.01], [1.9, 0.9], [1.9, 0.83]], "other_bands'_tops_eV": ["1.56 (unfinished)", "2.14 (unfinished)", "2.59 (unfinished)", "2.72 (unfinished)"], "moved_with_spin": false, "rise_in_the_cell's_pressure_from_start_to_top_GPa": 0.24}, "notes_on_the_results": {"doubts": ["The motion across the top is chiefly that of other atoms, so the barrier of the hopping atom's own step may differ."]}}, {"cell": 3, "barrier_eV": {"r²SCAN": 1.06, "PBEsol": 1.2, "RPBE": 1.02}, "end_over_start_eV": {"r²SCAN": 0.87, "PBEsol": 0.92, "RPBE": 0.82}, "log10_of_the_hop's_rate_per_s": {"100 °C": {"r²SCAN": -1.4, "PBEsol": -3.3, "RPBE": -0.8, "spread": 2.5}, "400 °C": {"r²SCAN": 5.2, "PBEsol": 4.2, "RPBE": 5.5, "spread": 1.3}}, "host_settled_in_another_run_by_eV": {"r²SCAN": 0.17}, "in_r²SCAN": {"start's_distance_from_the_void_Å": 0.3, "at_the_start": {"neighbours": {"B": {"count": 1, "shortest_Å": 2.22, "mean_Å": 2.22}, "Ru": {"count": 10, "shortest_Å": 2.56, "mean_Å": 2.64}}, "charge_e": -0.17, "volume_Å³": 13.5, "moment_μB": 0.0}, "host_atoms_displaced_over_1_Å_at_the_start": {"B": 3, "Ru": 4}, "rise_in_the_cell's_pressure_on_insertion_GPa": 2.58, "estimated_change_at_a_relaxed_volume_eV": {"solution_energy": -0.13, "barrier": -0.07}, "at_the_top": {"neighbours": {"B": {"count": 2, "shortest_Å": 2.13, "mean_Å": 2.16}, "Ru": {"count": 9, "shortest_Å": 2.6, "mean_Å": 2.78}}, "charge_e": -0.15, "volume_Å³": 15.2, "moment_μB": 0.0}, "moving_most_across_the_top": "B, 6.2 Å from the guest", "at_the_end": {"neighbours": {"B": {"count": 2, "shortest_Å": 2.23, "mean_Å": 2.24}, "Ru": {"count": 12, "shortest_Å": 2.59, "mean_Å": 2.86}}, "charge_e": -0.16, "volume_Å³": 14.8, "moment_μB": 0.0}, "jump_Å": 2.02, "neighbours_left_behind": 4, "other_atoms_that_moved_over_1_Å": ["Ru 2.2"], "band": [[0.0, 0.0], [0.1, 0.1], [0.1, 0.24], [0.5, 0.46], [0.8, 0.69], [1.2, 0.91], [1.8, 0.96], [2.0, 0.92], [2.1, 0.92], [2.0, 0.76]], "other_bands'_tops_eV": ["1.05", "1.44", "0.96 (to no well)", "2.37 (unfinished)", "3.46 (unfinished)"], "moved_with_spin": false, "rise_in_the_cell's_pressure_from_start_to_top_GPa": 0.74}}], "run_times": ["a search for paths on the learned potential PET-MAD-S 1.6 (109 atoms): 10,255 s on 16 vCPUs (AMD EPYC).", "r²SCAN relaxations and elastic bands in our DFT code, for a guest in a void, 17 runs (109 atoms): 36 to 131 s each on one H200.", "searches for saddles and their ends with a learned potential, and not DFT, 8 runs (109 atoms): 103 to 236 s each on one shared H100.", "searches for lower electronic states, and single points in r²SCAN, PBEsol and RPBE, in our DFT code, 8 runs (108 to 109 atoms): 33 to 91 s each on one H200.", "a search for paths on the learned potential PET-MAD-S 1.6, 3 runs (109 atoms): 3,579 to 4,675 s each on 4 vCPUs (AMD EPYC).", "r²SCAN relaxation of an element's crystal in our DFT code (1 atoms): 9 s on 8 vCPUs (AMD EPYC).", "PBEsol relaxation of an element's crystal in our DFT code (1 atoms): 7 s on 8 vCPUs (AMD EPYC).", "RPBE relaxation of an element's crystal in our DFT code (1 atoms): 9 s on 8 vCPUs (AMD EPYC).", "searches for lower electronic states, and single points in r²SCAN, PBEsol and RPBE, in our DFT code (108 atoms): 31 s on one H100."]}